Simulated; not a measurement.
{"formula": "La4V5Si4O22", "space_group": "P-1", "property": "relaxed structure and formation energy", "method": {"name": "r²SCAN+U (U = 1 eV on V)", "program": "dft", "known_error": "On oxides and halides with a U in our tests, it missed measured formation enthalpies by 0.03 eV per atom and volumes by 1% on average. Its competing phases and elements may have used any of our builds. Put on one zero, their energies agreed within 0.13 meV per atom in nine of ten, but about one magnetic run in fifty ended in another state."}, "notes": ["A learned potential took the relaxation's first steps, and DFT finished it. No distortion of lower symmetry was looked for, except any that an order of spins or orbitals brings, so the crystal may be unstable against one.", "The hull is built from a list of measured and predicted phases of these elements, in the same method. Most of those were relaxed by a learned potential and then loosely by DFT, which in a few left the potential's cell as it was.", "The energies of the metals with a U, and of O₂, F₂ and Cl₂, each have a shift that is fitted to measured formation enthalpies.", "A label such as La1 counts that element's sites, in the structure's order.", "The formation energy is relative to double hcp La, V's fitted energy, diamond Si and O₂'s fitted energy.", "In our tests on oxides, the gap in r²SCAN with a U missed measured ones by 0.5 eV on average, and was about as often too wide as too narrow.", "r²SCAN+U can choose the wrong magnetic order, or give one to a crystal that really has none.", "With a U, an order of the d orbitals can distort a crystal far more than it really does."], "caution": "Some of these results are doubtful; see the notes after them.", "structure": {"cell": {"a": 5.643, "b": 7.293, "c": 11.143, "alpha": 80.27, "beta": 89.89, "gamma": 67.6}, "sites": [["La", "2i", 0.1386, 0.714, 0.2578], ["La", "2i", 0.4241, 0.1439, 0.2521], ["V", "1a", 0, 0, 0], ["V", "1b", 0, 0, 0.5], ["V", "1c", 0, 0.5, 0], ["V", "1d", 0.5, 0, 0], ["V", "1e", 0.5, 0.5, 0], ["Si", "2i", 0.2024, 0.5918, 0.7306], ["Si", "2i", 0.3621, 0.2771, 0.5431], ["O", "2i", 0.0127, 0.4487, 0.1837], ["O", "2i", 0.0777, 0.8202, 0.6593], ["O", "2i", 0.1503, 0.6991, 0.0139], ["O", "2i", 0.1991, 0.1334, 0.5808], ["O", "2i", 0.2363, 0.0431, 0.8705], ["O", "2i", 0.2629, 0.4317, 0.6392], ["O", "2i", 0.2752, 0.9577, 0.1279], ["O", "2i", 0.3169, 0.3805, 0.4032], ["O", "2i", 0.3358, 0.8541, 0.4117], ["O", "2i", 0.361, 0.2879, 0.0197], ["O", "2i", 0.4627, 0.5489, 0.8105]], "relaxed_in": "r²SCAN+U (U = 1 eV on V)", "before_relaxation": {"source": "a calculated one from the Materials Project", "space_group": "C2/m", "cell": {"a": 13.628, "b": 5.731, "c": 11.236, "beta": 100.61}, "sites": [["La", "4i", 0.1435, 0, 0.2573], ["La", "4i", 0.4272, 0, 0.2522], ["V", "2a", 0, 0, 0], ["V", "2b", 0, 0.5, 0], ["V", "2c", 0, 0, 0.5], ["V", "4e", 0.25, 0.25, 0], ["Si", "4i", 0.2042, 0, 0.7295], ["Si", "4i", 0.3618, 0, 0.543], ["O", "4i", 0.0893, 0, 0.6605], ["O", "4i", 0.1503, 0, 0.0148], ["O", "4i", 0.2824, 0, 0.6364], ["O", "4i", 0.3111, 0, 0.4021], ["O", "4i", 0.3574, 0, 0.0246], ["O", "8j", 0.0224, 0.2595, 0.1294], ["O", "8j", 0.0699, 0.2649, 0.414], ["O", "8j", 0.2257, 0.2371, 0.8117]]}}, "values": {"formation_energy_eV_per_atom": -3.197, "energy_above_hull_meV_per_atom": 0, "band_gap_eV": 0.37, "gap_is_direct": true, "least_direct_gap_eV": 0.37, "density_g_per_cm3": 5.08, "volume_Å3_per_atom": 11.91, "magnetic_order": "ferromagnetic", "kind_of_order_is_decided_in_this_method": false, "net_moment_μB_per_formula_unit": 9.0, "dimensions_of_bonding": 3, "is_polar": false, "nearest_neighbours_Å": {"Si–O": 1.59, "V–O": 1.96, "La–O": 2.44}, "neighbours": {"La1": "9 O at 2.44 to 3.00 Å [1 more O at 3.27 Å]", "La2": "10 O at 2.44 to 3.10 Å", "V1, V3 and V5": "6 O at 1.97 to 2.08 Å [VO₆ octahedron, angles 86 to 94°]", "V2": "6 O (2 at 1.96, 2 at 2.04 and 2 at 2.12 Å) [VO₆ octahedron, angles 80 to 100°]", "V4": "6 O (4 at 1.97 and 2 at 1.99 Å) [VO₆ octahedron, angles 86 to 94°]", "Si1 and Si2": "4 O at 1.59 to 1.64 Å [SiO₄ tetrahedron, angles 101 to 115°]", "O1, O4, O9 and O11": "1 Si at 1.62 to 1.64 Å, 1 V at 2.01 to 2.12 Å (Si–O–V 125 to 140°) and 2 La at 2.53 to 2.75 Å", "O2": "1 Si at 1.60 Å, 1 V at 1.96 Å (Si–O–V 146°) and 2 La at 2.93 and 3.10 Å", "O3 and O10": "3 V at 1.97 to 2.02 Å and 1 La at 2.60 to 2.74 Å", "O5 and O7": "2 V at 1.97 to 2.03 Å (90° apart) and 2 La at 2.44 to 2.46 Å", "O6": "2 Si at 1.62 and 1.63 Å (171° apart) and 1 La at 3.00 Å", "O8": "1 Si at 1.59 Å and 2 La at 2.52 Å"}, "shortest_distances_of_other_pairs_Å": {"V–V": 2.82, "La–V": 3.14, "Si–Si": 3.24, "V–Si": 3.26, "La–Si": 3.3, "La–La": 3.86}, "lowest_mixture_of_other_formulas": [{"formula": "La2Si2O7", "space_group": "P-1", "share_of_atoms": 0.55, "formation_energy_eV_per_atom": -3.584, "structure_is_from": "the Materials Project"}, {"formula": "V2O3", "space_group": "C2/c", "share_of_atoms": 0.25, "formation_energy_eV_per_atom": -2.517, "structure_is_from": "the Materials Project"}, {"formula": "V2SiO5", "space_group": "Fddd", "share_of_atoms": 0.114, "formation_energy_eV_per_atom": -2.754, "structure_is_from": "Alexandria"}, {"formula": "LaVO4", "space_group": "I4_1/amd", "share_of_atoms": 0.086, "formation_energy_eV_per_atom": -3.215, "structure_is_from": "the Materials Project"}], "energy_above_that_mixture_meV_per_atom": -6}, "notes_on_the_results": {"notes": ["The crystal's relaxation began in space group C2/m with 35 atoms in the primitive cell, and didn't keep that symmetry.", "Through its 9 O, La1 shares faces with 1 La and 1 V, edges with 2 La, 3 V and 2 Si, and corners with 2 V and 3 Si. Through its 10 O, La2 shares faces with 1 La and 1 V, edges with 2 La, 4 V and 3 Si, and corners with 2 La, 2 V and 1 Si. Through their 6 O, V1 and V4 each share faces with 2 La, edges with 2 V, and corners with 4 La and 4 V (V–O–V 132 to 134°). Through its 6 O, V2 shares edges with 6 La, and corners with 6 Si. Through their 6 O, V3 and V5 each share edges with 4 La and 2 V, and corners with 4 V (V–O–V 132 to 134°) and 2 Si. Through its 4 O, Si1 shares edges with 3 La, and corners with 1 La, 3 V and 1 Si (Si–O–Si 171°). Through its 4 O, Si2 shares edges with 2 La, and corners with 3 La, 2 V and 1 Si (Si–O–Si 171°).", "The LaVO₄ in the mixture lies 10 meV per atom below a measured form, which is in space group P2_1/c (COD 2300278).", "No other structure of this formula was found to lie lower.", "The magnetic order is undecided, since the lowest states are too close to rank with confidence.", "Occupations of the d shells' natural orbitals, out of 1 for each spin, with U = 1 eV on V: V1, majority 0.98, 0.80, 0.27, 0.26, 0.22 and minority 0.23, 0.22, 0.10, 0.09, 0.08; V4, majority 0.98, 0.45, 0.33, 0.32, 0.26 and minority 0.28, 0.25, 0.13, 0.12, 0.09; V2, majority 0.99 × 2, 0.26, 0.19, 0.13 and minority 0.21, 0.18, 0.09, 0.06 × 2; V3, majority 0.96, 0.89, 0.29, 0.24, 0.18 and minority 0.24, 0.21, 0.10, 0.08 × 2. Other sites are left out.", "The electrons with a U may settle in several states, and this is the lowest that a search found in this cell. The orbitals with a U have less symmetry than the starting structure, and the atoms were free to follow.", "The band gap is direct, at the zone-boundary point k = (0, 0.5, 0). Both edges of the gap belong to the majority spin. The conduction bands are as low at the zone-boundary point k = (0.5, 0.5, 0.5), to within 0.01 eV. Here k is in the reciprocal axes of the conventional cell."]}, "run_times": {"relaxation_and_ground_state": ["The learned potential PET-OMat, first guess at the structure, which DFT may not use (35 atoms): 13 s on 4 vCPUs (AMD EPYC).", "r²SCAN+U single point, 54 runs: from 12 s (35 atoms, 48 k-points, light settings) to 4.4 min (70 atoms, 60 k-points, spin-polarised) on 16 vCPUs (AMD EPYC), summing to 53 min.", "r²SCAN+U search for the lowest filling of the orbitals, 3 runs (35 atoms, spin-polarised, light settings): from 39 s (6 k-points) to 9.6 min (9 k-points) on 4 vCPUs (AMD EPYC), summing to 14 min.", "r²SCAN+U relaxation, 9 runs (spin-polarised): from 32 s (35 atoms, 48 k-points, 3 steps) to 15 min (70 atoms, 24 k-points, 19 steps) on 16 vCPUs (AMD EPYC), summing to 39 min.", "r²SCAN+U single point with band energies, 2 runs (35 atoms, 120 k-points, spin-polarised): 73 s (bands at 44 k-points) and 2.2 min (bands at 194 k-points) on 16 vCPUs (AMD EPYC).", "Together these used 26 vCPU-hours."]}}